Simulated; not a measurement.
{"series": "Exchange of hydroxide, oxide or water for L, with a charge of 0, to give W(VI) with 1 × L, at a net charge of −1", "what_changes": "the ligand L", "about": "These values are gathered from the members' own records, and the series may have further members that aren't given here. A pair of members is compared in the methods that have both. The methods disagree on it if two put it in opposite orders, each by more than any stated margin, and it's otherwise too close to tell if one is within that margin. Signs are counted likewise. A percentage is null where the mean size is within the margin. Agreement between methods doesn't show that they're right.", "quantities": [{"quantity": "log₁₀ K of exchange, with 12 outer waters", "methods_and_checks": ["Single points in def2-TZVPD and SMD water, with any CCSD(T) in a local approximation (DLPNO) and near its basis limit, on B3LYP-D4's structures and vibrations of the lowest forms that a learned potential proposed, at 25 °C. Any CCSD(T) has ωB97M-V's outer waters. All methods share their arrangements, which scatter by about 6 kJ/mol a solute, so small differences between members may be chance. We found too few measured constants of this sort to check it. As a rough guide, this is the check of our binding constants. Against 553 binding constants that were measured, or follow from measured constants, ωB97M-V's values with 12 outer waters were 2.5 powers of ten off on average (50% of their mean size), with a mean error of +1.8.", {"for": ["L-lactate, as C₃H₆O₃", "L-malate, as C₄H₆O₅", "L-tartrate, as C₄H₆O₆", "acetate, as C₂H₄O₂", "acetohydroxamate, as C₂H₅NO₂", "catecholate, as C₆H₆O₂", "ethylene glycol, as C₂H₆O₂", "fluoride, as HF", "glycinate, as C₂H₅NO₂", "malonate, as C₃H₄O₄", "maltolate, as C₆H₆O₃", "oxalate, as C₂H₂O₄", "peroxide, as H₂O₂", "phenolate, as C₆H₆O", "phosphate, as H₃PO₄", "picolinate, as C₆H₅NO₂", "salicylate, as C₇H₆O₃", "silicate, as H₄SiO₄"], "about": "The local approximation can err more for a metal's oxo ions than for other species. On seven such reactions it was within 0.04 eV of canonical CCSD(T) for four, and off by 1.0, 2.2 and 2.3 powers of ten for the rest, the last being for HMnO₄'s pKa with no outer waters, which it puts at −2.0 against the canonical −4.3 (about 50% off)."}], "members": [{"member": "8-hydroxyquinolinate, as C₉H₇NO", "note": "[WO₃(OH)]⁻ + C₉H₇NO ⇌ [WO₂(C₉H₆NO)(OH)₂]⁻.", "ωB97M-V": 9.1, "PBE0-D3(BJ)": 6.1, "r²SCAN-D4": 8.4}, {"member": "L-lactate, as C₃H₆O₃", "note": "[WO₃(OH)]⁻ + C₃H₆O₃ ⇌ [WO₂(C₃H₄O₃)(OH)(H₂O)]⁻.", "ωB97M-V": 10.2, "PBE0-D3(BJ)": 6.5, "r²SCAN-D4": 8.5, "CCSD(T)": 9.0}, {"member": "L-malate, as C₄H₆O₅", "note": "[WO₃(OH)]⁻ + C₄H₆O₅ ⇌ [WO₂(C₄H₄O₅)(OH)]⁻ + H₂O.", "ωB97M-V": 10.0, "PBE0-D3(BJ)": 8.1, "r²SCAN-D4": 9.6, "CCSD(T)": 9.0}, {"member": "L-tartrate, as C₄H₆O₆", "note": "[WO₃(OH)]⁻ + C₄H₆O₆ ⇌ [WO₂(C₄H₄O₆)(OH)]⁻ + H₂O.", "ωB97M-V": 8.0, "PBE0-D3(BJ)": 5.2, "r²SCAN-D4": 7.5, "CCSD(T)": 7.1}, {"member": "acetate, as C₂H₄O₂", "note": "[WO₃(OH)]⁻ + C₂H₄O₂ + H₂O ⇌ [WO₂(C₂H₃O₂)(OH)₂(H₂O)]⁻.", "ωB97M-V": 3.0, "PBE0-D3(BJ)": -2.1, "r²SCAN-D4": 1.4, "CCSD(T)": 1.2}, {"member": "acetohydroxamate, as C₂H₅NO₂", "note": "[WO₃(OH)]⁻ + C₂H₅NO₂ ⇌ [WO₂(C₂H₄NO₂)(OH)₂]⁻.", "ωB97M-V": 5.4, "PBE0-D3(BJ)": 2.6, "r²SCAN-D4": 5.6, "CCSD(T)": 4.9}, {"member": "catecholate, as C₆H₆O₂", "note": "[WO₃(OH)]⁻ + C₆H₆O₂ ⇌ [WO₂(C₆H₄O₂)(OH)(H₂O)]⁻.", "ωB97M-V": 7.3, "PBE0-D3(BJ)": 4.9, "r²SCAN-D4": 7.6, "CCSD(T)": 6.7}, {"member": "citrate, as C₆H₈O₇", "note": "[WO₃(OH)]⁻ + C₆H₈O₇ ⇌ [WO₂(C₆H₆O₇)(OH)]⁻ + H₂O.", "ωB97M-V": 9.3, "PBE0-D3(BJ)": 7.4, "r²SCAN-D4": 8.8}, {"member": "ethylene glycol, as C₂H₆O₂", "note": "[WO₃(OH)]⁻ + C₂H₆O₂ ⇌ [WO₂(C₂H₄O₂)(OH)(H₂O)]⁻.", "ωB97M-V": 4.2, "PBE0-D3(BJ)": 1.1, "r²SCAN-D4": 3.7, "CCSD(T)": 2.9}, {"member": "fluoride, as HF", "note": "[WO₃(OH)]⁻ + HF + H₂O ⇌ [WO₂F(OH)₂(H₂O)]⁻.", "ωB97M-V": 6.8, "PBE0-D3(BJ)": 2.2, "r²SCAN-D4": 5.8, "CCSD(T)": 4.1}, {"member": "glycinate, as C₂H₅NO₂", "note": "[WO₃(OH)]⁻ + C₂H₅NO₂ ⇌ [WO₂(C₂H₄NO₂)(OH)₂]⁻.", "ωB97M-V": 4.4, "PBE0-D3(BJ)": 0.4, "r²SCAN-D4": 2.2, "CCSD(T)": 3.1}, {"member": "glycolate, as C₂H₄O₃", "note": "[WO₃(OH)]⁻ + C₂H₄O₃ ⇌ [WO₂(C₂H₂O₃)(OH)(H₂O)]⁻.", "ωB97M-V": 7.8, "PBE0-D3(BJ)": 5.3, "r²SCAN-D4": 7.3}, {"member": "malonate, as C₃H₄O₄", "note": "[WO₃(OH)]⁻ + C₃H₄O₄ ⇌ [WO₂(C₃H₂O₄)(OH)(H₂O)]⁻.", "ωB97M-V": 7.1, "PBE0-D3(BJ)": 3.3, "r²SCAN-D4": 5.9, "CCSD(T)": 5.8}, {"member": "maltolate, as C₆H₆O₃", "note": "[WO₃(OH)]⁻ + C₆H₆O₃ ⇌ [WO₂(C₆H₅O₃)(OH)₂]⁻.", "ωB97M-V": 7.0, "PBE0-D3(BJ)": 3.2, "r²SCAN-D4": 5.9, "CCSD(T)": 6.6}, {"member": "oxalate, as C₂H₂O₄", "note": "[WO₃(OH)]⁻ + C₂H₂O₄ ⇌ [WO₂(C₂O₄)(OH)(H₂O)]⁻. Its record lists a doubt.", "ωB97M-V": 11.6, "PBE0-D3(BJ)": 8.6, "r²SCAN-D4": 10.2, "CCSD(T)": 10.5}, {"member": "peroxide, as H₂O₂", "note": "[WO₃(OH)]⁻ + H₂O₂ ⇌ [WO₂(O₂)(OH)]⁻ + H₂O.", "ωB97M-V": 3.1, "PBE0-D3(BJ)": 3.0, "r²SCAN-D4": 4.0, "CCSD(T)": 3.7}, {"member": "phenolate, as C₆H₆O", "note": "[WO₃(OH)]⁻ + C₆H₆O ⇌ [WO₂(C₆H₅O)(OH)₂]⁻.", "ωB97M-V": -1.2, "PBE0-D3(BJ)": -4.2, "r²SCAN-D4": -2.5, "CCSD(T)": -2.2}, {"member": "phosphate, as H₃PO₄", "note": "[WO₃(OH)]⁻ + H₃PO₄ + H₂O ⇌ [WO₂(HPO₄)(OH)(H₂O)₂]⁻.", "ωB97M-V": 6.6, "PBE0-D3(BJ)": 2.6, "r²SCAN-D4": 4.7, "CCSD(T)": 5.5}, {"member": "picolinate, as C₆H₅NO₂", "note": "[WO₃(OH)]⁻ + C₆H₅NO₂ ⇌ [WO₂(C₆H₄NO₂)(OH)₂]⁻.", "ωB97M-V": 4.1, "PBE0-D3(BJ)": 1.0, "r²SCAN-D4": 1.7, "CCSD(T)": 3.6}, {"member": "salicylate, as C₇H₆O₃", "note": "[WO₃(OH)]⁻ + C₇H₆O₃ ⇌ [WO₂(C₇H₄O₃)(OH)(H₂O)]⁻.", "ωB97M-V": 5.6, "PBE0-D3(BJ)": 2.3, "r²SCAN-D4": 4.1, "CCSD(T)": 5.1}, {"member": "silicate, as H₄SiO₄", "note": "[WO₃(OH)]⁻ + H₄SiO₄ ⇌ [WO₃(H₃SiO₄)]⁻ + H₂O.", "ωB97M-V": 2.2, "PBE0-D3(BJ)": 2.5, "r²SCAN-D4": 1.5, "CCSD(T)": 2.8}], "agreement": {"margin": 0.5, "all methods": {"on_each_member's_sign": {"agree": 19, "disagree": 1, "too_close_to_tell": 1}, "on_each_pair's_order": {"agree": 160, "disagree": 15, "too_close_to_tell": 35}}, "PBE0-D3(BJ) against ωB97M-V": {"on_each_member's_sign": {"agree": 19, "disagree": 1, "too_close_to_tell": 1}, "on_each_pair's_order": {"agree": 166, "disagree": 10, "too_close_to_tell": 34}, "mean_difference": -2.93, "mean_absolute_difference_as_percent_of_the_mean_size": 46.4, "mean_absolute_difference_in_changes_between_members_as_percent_of_their_mean_size": 39.4}, "r²SCAN-D4 against ωB97M-V": {"on_each_member's_sign": {"agree": 21, "disagree": 0}, "on_each_pair's_order": {"agree": 177, "disagree": 3, "too_close_to_tell": 30}, "mean_difference": -0.938, "mean_absolute_difference_as_percent_of_the_mean_size": 16.8, "mean_absolute_difference_in_changes_between_members_as_percent_of_their_mean_size": 27.1}, "CCSD(T) against ωB97M-V": {"on_each_member's_sign": {"agree": 18, "disagree": 0}, "on_each_pair's_order": {"agree": 125, "disagree": 5, "too_close_to_tell": 23}, "mean_difference": -0.889, "mean_absolute_difference_as_percent_of_the_mean_size": 17.1, "mean_absolute_difference_in_changes_between_members_as_percent_of_their_mean_size": 23.2}}}, {"quantity": "log₁₀ K of exchange, with no outer waters", "methods_and_checks": ["Single points in def2-TZVPD and SMD water, with any CCSD(T) in a local approximation (DLPNO) and near its basis limit, on B3LYP-D4's structures and vibrations of the lowest forms that a learned potential proposed, at 25 °C. Each species' form was chosen by ωB97M-V, allowing for outer waters, and so needn't be its lowest without them, or in another method. We found too few measured constants of this sort to check it. As a rough guide, this is the check of our binding constants. Against 553 binding constants that were measured, or follow from measured constants, ωB97M-V's values with no outer waters were 9.3 powers of ten off on average (185% of their mean size), with a mean error of +9.3.", {"for": ["L-lactate, as C₃H₆O₃", "L-malate, as C₄H₆O₅", "L-tartrate, as C₄H₆O₆", "acetate, as C₂H₄O₂", "acetohydroxamate, as C₂H₅NO₂", "catecholate, as C₆H₆O₂", "ethylene glycol, as C₂H₆O₂", "fluoride, as HF", "glycinate, as C₂H₅NO₂", "glycolate, as C₂H₄O₃", "malonate, as C₃H₄O₄", "maltolate, as C₆H₆O₃", "oxalate, as C₂H₂O₄", "peroxide, as H₂O₂", "phenolate, as C₆H₆O", "phosphate, as H₃PO₄", "picolinate, as C₆H₅NO₂", "salicylate, as C₇H₆O₃", "silicate, as H₄SiO₄"], "about": "The local approximation can err more for a metal's oxo ions than for other species. On seven such reactions it was within 0.04 eV of canonical CCSD(T) for four, and off by 1.0, 2.2 and 2.3 powers of ten for the rest, the last being for HMnO₄'s pKa with no outer waters, which it puts at −2.0 against the canonical −4.3 (about 50% off)."}]}, {"quantity": "the product's shortest bond from the centre to that ligand, in Å", "methods_and_checks": ["B3LYP-D4 in C-PCM water, with no outer waters. Each species' form was chosen by ωB97M-V, allowing for outer waters, and so needn't be its lowest without them, or in another method."], "members": [{"member": "8-hydroxyquinolinate, as C₉H₇NO", "note": "In [WO₂(C₉H₆NO)(OH)₂]⁻.", "B3LYP-D4": 2.111}, {"member": "L-lactate, as C₃H₆O₃", "note": "In [WO₂(C₃H₄O₃)(OH)(H₂O)]⁻.", "B3LYP-D4": 1.95}, {"member": "L-malate, as C₄H₆O₅", "note": "In [WO₂(C₄H₄O₅)(OH)]⁻.", "B3LYP-D4": 1.953}, {"member": "L-tartrate, as C₄H₆O₆", "note": "In [WO₂(C₄H₄O₆)(OH)]⁻.", "B3LYP-D4": 1.958}, {"member": "acetate, as C₂H₄O₂", "note": "In [WO₂(C₂H₃O₂)(OH)₂(H₂O)]⁻.", "B3LYP-D4": 2.221}, {"member": "acetohydroxamate, as C₂H₅NO₂", "note": "In [WO₂(C₂H₄NO₂)(OH)₂]⁻.", "B3LYP-D4": 2.139}, {"member": "catecholate, as C₆H₆O₂", "note": "In [WO₂(C₆H₄O₂)(OH)(H₂O)]⁻.", "B3LYP-D4": 2.0}, {"member": "citrate, as C₆H₈O₇", "note": "In [WO₂(C₆H₆O₇)(OH)]⁻.", "B3LYP-D4": 1.957}, {"member": "ethylene glycol, as C₂H₆O₂", "note": "In [WO₂(C₂H₄O₂)(OH)(H₂O)]⁻.", "B3LYP-D4": 1.969}, {"member": "fluoride, as HF", "note": "In [WO₂F(OH)₂(H₂O)]⁻.", "B3LYP-D4": 2.038}, {"member": "glycinate, as C₂H₅NO₂", "note": "In [WO₂(C₂H₄NO₂)(OH)₂]⁻.", "B3LYP-D4": 2.187}, {"member": "glycolate, as C₂H₄O₃", "note": "In [WO₂(C₂H₂O₃)(OH)]⁻.", "B3LYP-D4": 1.946}, {"member": "malonate, as C₃H₄O₄", "note": "In [WO₂(C₃H₂O₄)(OH)(H₂O)]⁻.", "B3LYP-D4": 2.035}, {"member": "maltolate, as C₆H₆O₃", "note": "In [WO₂(C₆H₅O₃)(OH)₂]⁻.", "B3LYP-D4": 2.127}, {"member": "oxalate, as C₂H₂O₄", "note": "In [WO₂(C₂O₄)(OH)(H₂O)]⁻.", "B3LYP-D4": 2.07}, {"member": "peroxide, as H₂O₂", "note": "In [WO₂(O₂)(OH)]⁻.", "B3LYP-D4": 1.942}, {"member": "phenolate, as C₆H₆O", "note": "In [WO₂(C₆H₅O)(OH)₂]⁻.", "B3LYP-D4": 1.979}, {"member": "phosphate, as H₃PO₄", "note": "In [WO₂(HPO₄)(OH)(H₂O)₂]⁻.", "B3LYP-D4": 1.971}, {"member": "picolinate, as C₆H₅NO₂", "note": "In [WO₂(C₆H₄NO₂)(OH)₂]⁻.", "B3LYP-D4": 2.208}, {"member": "salicylate, as C₇H₆O₃", "note": "In [WO₂(C₇H₄O₃)(OH)(H₂O)]⁻.", "B3LYP-D4": 2.026}, {"member": "silicate, as H₄SiO₄", "note": "In [WO₃(H₃SiO₄)]⁻.", "B3LYP-D4": 1.906}]}]}